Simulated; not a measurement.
{"formula": "C21H16O", "space_group": "P-1", "property": "refractive index and optical absorption", "method": {"name": "r²SCAN+rVV10 by independent particles, moved to HSE06's gap, without excitons, local fields, phonons or spin–orbit coupling", "program": "dft", "known_error": "In our tests on three crystals of molecules or rare-gas atoms the refractive index was 6 to 9% too high, partly because their relaxed cells are denser than the measured ones."}, "notes": ["Local fields, which are strong in a molecule or a molecular ion, would lower the index most along its bonds, and can halve the birefringence, though they hardly changed a carbonate's.", "The onsets rest on HSE06's gap, which is too narrow in such crystals, and leave out excitons, which lower a real edge and so take back much of that error, or reverse it. In our two tests, that gap lay 0.3 and 0.4 eV above the measured edge of absorption.", "Coordinates of k are in the reciprocal axes of the conventional cell.", "The remaining notes are on the crystal's structure and ground state.", "In a crystal of molecules, the gap in r²SCAN+rVV10 was typically 35 to 45% narrower than by G₀W₀ in our tests."], "values": {"refractive_index_at_long_wavelengths": 1.88, "electronic_permittivity": 3.55, "refractive_index_at_589_nm": 1.98, "refractive_index_at_589_nm_by_polarisation": {"at 26° from b": 1.65, "at 7° from c": 2.02, "at 32° from a": 2.22}, "birefringence_at_long_wavelengths": 0.444, "birefringence_at_589_nm": 0.572, "abbe_number": 11, "onset_of_direct_absorption_at_1_per_μm_eV": 3.55, "onset_above_band_gap_eV": 0.13, "onset_of_direct_absorption_at_10_per_μm_eV": 3.55, "direct_absorption_at_589_nm_per_μm": 0, "efficiency_of_an_ideal_solar_cell_0.5_μm_thick_by_direct_absorption_percent": 1.0}, "structure": {"cell": {"a": 5.925, "b": 7.236, "c": 16.762, "alpha": 96.19, "beta": 94.18, "gamma": 96.94}, "sites": [["C", "2i", -0.0083, 0.2424, 0.0405], ["C", "2i", 0.0225, 0.3252, 0.8079], ["C", "2i", 0.0322, 0.8239, 0.3533], ["C", "2i", 0.0558, 0.2074, 0.1819], ["C", "2i", 0.0821, 0.8322, 0.8902], ["C", "2i", 0.1675, 0.2901, 0.677], ["C", "2i", 0.1773, 0.788, 0.223], ["C", "2i", 0.196, 0.3682, 0.7579], ["C", "2i", 0.2066, 0.8619, 0.3037], ["C", "2i", 0.1984, 0.3573, 0.0415], ["C", "2i", 0.2628, 0.3236, 0.1847], ["C", "2i", 0.2757, 0.371, 0.378], ["C", "2i", 0.2844, 0.3145, 0.4548], ["C", "2i", 0.3067, 0.955, 0.8938], ["C", "2i", 0.3284, 0.3954, 0.1146], ["C", "2i", 0.3516, 0.7904, 0.5647], ["C", "2i", 0.3584, 0.7322, 0.6409], ["C", "2i", 0.4026, 0.4903, 0.7891], ["C", "2i", 0.4413, 0.3972, 0.2466], ["C", "2i", 0.4543, 0.3482, 0.3292], ["C", "2i", 0.4698, 0.2324, 0.4835], ["H", "2i", 0.0024, 0.1483, 0.2353], ["H", "2i", 0.0427, 0.386, 0.8703], ["H", "2i", 0.0523, 0.885, 0.4158], ["H", "2i", 0.1173, 0.7907, 0.0154], ["H", "2i", 0.1322, 0.4369, 0.356], ["H", "2i", 0.1474, 0.338, 0.4927], ["H", "2i", 0.2073, 0.8562, 0.5434], ["H", "2i", 0.2541, 0.4159, 0.9883], ["H", "2i", 0.221, 0.7526, 0.6788], ["H", "2i", 0.3035, 0.3195, 0.6386], ["H", "2i", 0.3114, 0.8181, 0.1838], ["H", "2i", 0.2926, 0.0989, 0.9186], ["H", "2i", 0.3653, -0.0405, 0.8337], ["H", "2i", 0.3623, 0.9509, 0.3276], ["H", "2i", 0.4382, 0.9044, 0.9317], ["H", "2i", 0.4776, 0.1872, 0.5431], ["O", "2i", 0.4674, 0.4916, 0.87]], "relaxed_in": "r²SCAN+rVV10", "starting_structure": "a measured one from the Crystallography Open Database"}, "ground_state": {"method": "r²SCAN+rVV10", "program": "dft", "energy_above_hull_meV_per_atom": 170, "magnetic_order": "none"}, "notes_on_the_results": {"notes": ["Every transition is moved up by 0.64 eV, which makes the least direct gap 3.55 eV, as in HSE06. The band gap in HSE06 is 3.43 eV, and without phonons nothing is absorbed between the two.", "The transition across r²SCAN+rVV10's least direct gap, at a point near k = (0.22, 0.16, 0.09), is weak: its Kane energy 2|p|²/m is 0.79 eV, as a mean over polarisations. The first transition at that point whose mean Kane energy is 1 eV or more lies 0.11 eV higher. But absorption is strong just above that gap, so the transition across the least direct gap doesn't describe the edge.", "Some polarisation reaches 1 per μm at 3.55 eV, and at 4.18 eV all of them do, a spread of 0.62 eV. The first polarisation lies at 40° from a and the last at 34° from a, 74° apart.", "Up to 11 eV, the mean ε₂, smoothed by 0.1 eV, has peaks of 6.2 at 3.7 eV, 2.3 at 4.4 eV and 5.3 at 5.9 eV.", "The remaining notes are on the crystal's structure and ground state.", "Its volume ends 8% smaller than in the measured structure from which it began. The calculation leaves out thermal and zero-point expansion."]}, "run_times": {"this_property": ["HSE06 single point with band energies (76 atoms, 16 k-points, bands at 6 k-points): 73 s on 32 vCPUs (AMD EPYC).", "r²SCAN+rVV10 single point with independent-particle optics (76 atoms, 30 k-points, 282 bands, k·p interpolation between the k-points): 36 s on 16 vCPUs (AMD EPYC).", "r²SCAN+rVV10 single point with independent-particle optics (76 atoms, 30 k-points, 1 k-point for the optics, 104 empty bands): 79 s on 16 vCPUs (Intel Xeon).", "Together these used 70 vCPU-minutes."]}}